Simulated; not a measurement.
{"formula": "CoNiGa2", "space_group": "P4/mmm", "property": "electric field gradients and quadrupole couplings", "method": {"name": "r²SCAN", "program": "our DFT code", "known_error": "In our tests on 74 crystals, none a known magnet or with a U, 83 quadrupole couplings lay typically 10% from the measured ones, but small ones can be far off, and in four salts with nearly degenerate d orbitals Fe's Mössbauer splittings were mostly 1.6 to 3 times too large."}, "notes": ["The gradients are for atoms at rest. Vzz is the tensor's principal value of largest size. A coupling is the size of eQVzz/h, for the isotope's tabulated quadrupole moment Q (Stone, IAEA, INDC(NDS)-0833, 2021).", "The gradient at Ni is less sure than the known error says. In our repeats of gradients over 0.3 × 10²¹ V/m² that passed our other checks, our DFT code's and VASP's sizes differed by over a quarter at 17 of 48 sites of Ni and 12 of 44 of Ir, against 4% of all others.", "The gradients are those of the magnetic state, whose order, uneven filling of the orbitals or slight distortion can give a site a gradient or an asymmetry that the structure's symmetry forbids. Where it makes a site's atoms differ, the largest is given. An NQR line leaves out the hyperfine field of that order, which would split it.", "The remaining notes are on the crystal's structure and ground state.", "r²SCAN puts the magnetic metals Cr, Fe and Co too low in energy beside many of their compounds, so one that has been made can seem unstable, most of all where that element is among its competing phases.", "r²SCAN can give a metal moments that are too large, or that the real one lacks, and can choose the wrong order."], "caution": "Some of these results are doubtful; see the notes after them.", "structure": {"cell": {"a": 4.023, "c": 2.937}, "sites": [["Co", "1a", 0, 0, 0], ["Ni", "1c", 0.5, 0.5, 0], ["Ga", "2e", 0, 0.5, 0.5]], "relaxed_in": "r²SCAN", "starting_structure": "a calculated one from the Alexandria database"}, "values": {"sites": {"Co": {"Vzz_1e21_V_per_m2": 0.99, "asymmetry": 0.0, "isotope": "59Co", "quadrupole_coupling_size_MHz": 10.0, "highest_NQR_line_MHz": 2.15}, "Ni": {"Vzz_1e21_V_per_m2": -0.4, "asymmetry": 0.0, "isotope": "61Ni", "quadrupole_coupling_size_MHz": 1.57, "highest_NQR_line_MHz": 0.787}, "Ga": {"Vzz_1e21_V_per_m2": 1.11, "asymmetry": 0.35, "Vzz_axis": "at right angles to c", "isotope": "69Ga", "quadrupole_coupling_size_MHz": 4.58, "highest_NQR_line_MHz": 2.34}}}, "ground_state": {"method": "r²SCAN", "program": "our DFT code", "energy_above_hull_meV_per_atom": 26, "magnetic_order": "ferromagnetic"}, "notes_on_the_results": {"notes": ["By Löwdin's projections, Ga's p orbital along the axis of Vzz holds 0.82 electrons, and the two across it 0.83 each on average. These counts move charge from anions to cations, so they compare only between sites with like neighbours, and to about 0.03 electron. In our tests an imbalance of under 0.2 electron followed the gradient poorly.", "At Co and Ni, a coarser mesh of k-points may change the gradient by up to a quarter, or by 0.04 × 10²¹ V/m² where it is small."]}, "run_times": {"this_property": ["Our DFT code, r²SCAN single point with electric field gradients, 2 runs (4 atoms, spin-polarised): 33 s (8,100 k-points) and 85 s (20,384 k-points) on 16 vCPUs (AMD EPYC).", "Our DFT code, r²SCAN single point (4 atoms, 4,320 k-points, spin-polarised): 1.7 min on 4 vCPUs (AMD EPYC).", "Together these used 38 vCPU-minutes."]}}